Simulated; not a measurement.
{"material": "amorphous Sb₂₂Ge₂₀Se₄₃S₁₅", "family": "selector and phase-change alloys", "design": {"base": "Se", "second": "Ge", "second_percent": 20, "third": "S", "third_percent": 15, "fourth": "Sb", "fourth_percent": 22}, "nominal_atomic_percent": {"Ge": 20.0, "S": 15.0, "Sb": 22.0, "Se": 43.0}, "method": "One cell of this glass, which learned potentials quenched from the melt and DFT then relaxed. One cell's values scatter about the glass's. The melts were cooled under a load, which was chosen to bring six trial glasses near their measured densities. So fast a quench leaves more disorder than a real glass has, and the composition may really crystallise or unmix. VASP then calculated the cells in r²SCAN+rVV10 at one k-point, without spin. A cell counts as relaxed if no force is over 0.15 eV/Å. A learned potential proposes how the ions follow a strain or a field, and directions in which it slides are pinned. That can leave one cell's modulus a fifth too high. The moduli are Voigt's averages, an upper bound. Neighbours are counted within 0.4 Å of the sum of their covalent radii but not across four-membered rings, and their means are over the atoms. The mean bond length averages each kind of bond's median. The formation energy is from the elements' crystals and molecules, whose runs had their own cutoff and k-meshes, with no correction. The electrons' responses are plain r²SCAN's. The spectrum is of independent electrons on a finer mesh, with the empty bands raised by HSE06's shift. Tauc's line is fitted where α is 100,000 to 400,000 per cm. The index is at 1550 nm, from that spectrum alone. The index leaves out the defects' absorption, below the Tauc gap or under 0.25 eV in r²SCAN. A nearly gapless cell's index can be a fifth from the others'.", "check_against_measurements": {"summary": "Against measurements on chalcogenide films and glasses, this method's mean error, and its root-mean-square error in a change, were: density 3% low and 4% (32 cases, and 1 with no value); Young's modulus 14% low and 20% (32 cases); index 7% high and 11% (18 cases); dielectric constant κ 4% high and 24% (8 cases, and 2 with no value); Tauc gap 22% low and 29% (27 cases). Over amorphous materials of all sorts, they were 1% high and 2% for 50 bond lengths, and 1% high and 13% for 53 coordination numbers. Between like materials the Tauc gap did no better than predicting no change. There were too few cases to judge dielectric constant κ. No formation energy or thermal conductivity was compared.", "properties": {"density": {"bar": "met", "least_change_taken_as_resolved": "10%"}, "Young's modulus": {"bar": "missed, with an error in a change of 20%, against a bar of 13% and 44% for predicting no change", "least_change_taken_as_resolved": "22%"}, "refractive index": {"bar": "missed, with an error in a change of 11%, against a bar of 3.5% and 22% for predicting no change", "least_change_taken_as_resolved": "13%"}, "mean bond length": {"bar": "missed, with an error in a change of 2.7% among films, against a bar of 2% and 22% for predicting no change", "least_change_taken_as_resolved": "4%"}, "mean coordination number": {"bar": "missed, with an error in a change of 13% (15% among films), against a bar of 10% and 69% for predicting no change", "least_change_taken_as_resolved": "17%"}}, "failed": {"Tauc gap, between like materials": "an error in a change of 29%, against a bar of 9% and 24% for predicting no change"}}, "atoms_in_the_cell": {"Ge": 20, "S": 15, "Sb": 22, "Se": 43}, "density_g_per_cm3": 4.657, "youngs_modulus_gpa": 21.633, "mean_coordination": 2.7, "mean_bond_length_angstrom": 2.5, "formation_energy_ev_per_atom": -0.185, "bulk_modulus_gpa": 16.945, "shear_modulus_gpa": 8.403, "failures": [], "structure_from_the_learned_potential": {"cubic_cell_side_angstrom": 14.263, "positions_angstrom": {"Ge": [[6.261, 8.307, 12.174], [3.092, 8.182, 13.25], [1.81, 8.465, 5.772], [3.089, 1.333, 10.989], [4.522, 6.338, 4.451], [10.789, 9.392, 1.067], [6.455, 2.61, 10.151], [5.669, 10.784, 12.751], [10.56, 2.962, 1.215], [0.464, 0.855, 5.991], [3.9, 0.37, 0.118], [7.002, 1.664, 1.239], [10.973, 9.945, 4.31], [13.969, 4.353, 6.389], [11.288, 5.72, 13.102], [13.525, 7.798, 8.461], [5.398, 7.245, 1.136], [14.158, 7.783, 0.976], [12.556, 12.998, 3.842], [12.758, 11.068, 1.072]], "S": [[5.71, 4.49, 4.956], [3.242, 0.843, 8.779], [7.787, 11.224, 13.79], [11.226, 13.53, 5.55], [13.055, 10.847, 4.183], [0.001, 7.719, 4.665], [9.136, 1.229, 0.884], [4.512, 9.701, 7.958], [1.097, 2.142, 11.495], [1.16, 7.143, 13.34], [6.074, 0.477, 13.863], [6.299, 4.039, 8.439], [9.216, 13.682, 12.011], [12.345, 11.639, 12.992], [4.016, 9.135, 0.781]], "Sb": [[0.276, 13.201, 12.932], [12.532, 6.784, 6.117], [4.204, 3.331, 2.507], [14.142, 10.134, 11.918], [2.64, 2.422, 6.259], [6.915, 9.596, 8.482], [11.886, 11.071, 7.896], [2.662, 12.743, 8.109], [3.605, 7.882, 9.363], [6.548, 1.165, 6.48], [5.678, 12.525, 2.518], [11.853, 4.978, 9.294], [8.14, 9.13, 0.747], [13.839, 2.697, 2.464], [14.257, 1.774, 9.303], [7.787, 5.718, 4.317], [4.976, 11.277, 5.091], [9.363, 0.751, 9.98], [13.576, 4.339, 13.292], [8.713, 4.129, 7.936], [9.208, 13.619, 4.101], [9.325, 11.329, 11.33]], "Se": [[6.271, 7.915, 4.124], [3.139, 6.537, 6.352], [3.262, 13.062, 1.765], [12.167, 2.724, 10.531], [6.772, 11.364, 10.429], [10.231, 6.051, 10.947], [1.186, 9.248, 8.003], [9.012, 11.063, 3.517], [9.72, 12.118, 8.767], [2.751, 2.441, 0.445], [11.645, 13.243, 1.71], [7.595, 13.1, 6.1], [10.946, 7.956, 3.053], [10.59, 9.24, 6.528], [1.451, 3.882, 8.146], [12.777, 2.219, 6.549], [6.745, 0.417, 9.15], [8.409, 2.783, 11.412], [6.363, 7.423, 9.89], [8.757, 2.49, 5.904], [12.353, 2.133, 14.088], [11.978, 9.183, 9.707], [14.099, 6.14, 10.075], [3.386, 5.964, 2.336], [0.261, 13.076, 7.18], [3.807, 13.485, 5.868], [1.45, 11.074, 13.86], [6.384, 3.943, 1.204], [0.244, 12.364, 10.467], [11.427, 2.821, 3.46], [1.186, 3.923, 4.441], [2.719, 10.003, 4.239], [3.267, 13.605, 12.281], [4.734, 6.471, 12.866], [8.397, 7.628, 12.911], [3.088, 9.594, 11.276], [8.596, 6.389, 6.683], [6.061, 0.824, 3.303], [9.615, 4.993, 0.442], [4.53, 3.139, 11.416], [0.303, 0.09, 3.723], [12.047, 8.008, 13.678], [13.559, 5.314, 1.459]]}}, "structure_relaxed_by_dft": {"cubic_cell_side_angstrom": 14.187, "positions_angstrom": {"Ge": [[6.502, 8.381, 12.022], [3.337, 7.996, 13.295], [1.775, 8.317, 5.773], [2.746, 1.15, 10.84], [4.67, 6.471, 4.196], [11.177, 9.226, 1.175], [6.077, 2.798, 10.012], [5.763, 10.762, 12.897], [10.522, 3.028, 1.264], [0.357, 0.829, 6.072], [3.9, 0.403, 0.121], [6.907, 1.829, 1.256], [10.759, 9.774, 4.386], [14.009, 4.259, 6.49], [11.23, 5.742, 12.712], [13.407, 7.707, 8.475], [5.986, 7.865, 1.377], [0.614, 7.426, 0.953], [12.355, 12.942, 3.916], [12.842, 11.164, 1.211]], "S": [[5.49, 4.429, 4.855], [3.108, 0.637, 8.693], [7.935, 11.279, 13.831], [10.93, 13.539, 5.505], [12.807, 10.768, 4.317], [14.137, 7.558, 4.744], [9.045, 1.309, 0.999], [4.452, 9.781, 7.92], [0.711, 1.621, 11.625], [1.401, 6.68, 13.093], [6.069, 0.523, 13.809], [6.06, 4.464, 8.511], [9.12, 13.908, 11.991], [12.383, 11.514, 13.044], [4.86, 9.904, 1.072]], "Sb": [[0.632, 12.903, 13.01], [12.46, 6.466, 6.237], [4.109, 3.43, 2.453], [13.968, 9.791, 12.086], [2.546, 2.408, 6.308], [6.842, 10.091, 8.218], [11.822, 10.894, 7.778], [2.539, 12.483, 8.041], [4.018, 7.768, 9.569], [6.291, 1.182, 6.148], [5.516, 11.993, 2.33], [11.707, 4.775, 9.019], [8.543, 9.116, 0.584], [13.836, 2.691, 2.468], [13.128, 0.627, 10.226], [7.903, 4.584, 4.269], [4.725, 10.952, 4.988], [9.237, 1.222, 10.048], [13.536, 4.308, 13.329], [8.506, 4.365, 8.159], [8.996, 13.498, 3.939], [9.32, 11.616, 11.136]], "Se": [[6.46, 7.968, 3.848], [3.446, 6.675, 6.214], [3.203, 13.031, 1.765], [11.669, 2.75, 10.847], [6.768, 11.595, 10.351], [9.636, 6.242, 9.624], [1.179, 9.049, 8.012], [8.85, 10.872, 3.491], [10.073, 12.518, 8.744], [2.623, 2.365, 0.374], [11.389, 13.161, 1.8], [7.391, 13.043, 5.993], [10.932, 7.788, 3.124], [10.299, 9.114, 6.6], [1.505, 3.881, 8.159], [12.661, 2.236, 6.507], [6.578, 0.733, 8.953], [7.986, 3.092, 11.402], [6.729, 7.849, 9.614], [8.577, 2.356, 5.537], [12.4, 2.085, 0.058], [11.887, 9.137, 9.708], [13.67, 6.031, 10.167], [3.486, 6.172, 2.171], [0.097, 12.98, 7.238], [3.671, 13.241, 5.771], [1.496, 10.579, 13.935], [6.199, 4.063, 1.013], [0.422, 12.129, 10.547], [11.412, 2.888, 3.494], [1.285, 4.027, 4.55], [2.41, 9.977, 4.213], [3.376, 13.437, 12.214], [5.032, 6.438, 12.141], [8.769, 7.817, 12.552], [3.217, 9.508, 11.25], [8.507, 6.111, 6.263], [5.765, 1.054, 3.192], [9.683, 5.001, 0.312], [4.022, 3.122, 11.172], [0.242, 14.132, 3.811], [12.483, 7.876, 13.809], [13.517, 5.265, 1.601]]}}, "run_times": ["melt and quench on a learned NEP in LAMMPS, and an anneal on PET-MAD-S 1.6, 6 runs (100 atoms): 791 to 1,068 s each on 4 vCPUs (AMD EPYC, Intel Xeon).", "r²SCAN+rVV10 relaxation in VASP, 6 runs (100 atoms): 1,193 to 2,585 s each on 16 vCPUs (AMD EPYC, Intel Xeon).", "r²SCAN response to a field in VASP, 4 runs (100 atoms): 2,401 to 3,503 s each on 16 vCPUs (AMD EPYC, Intel Xeon).", "r²SCAN+rVV10 force constants in VASP, 4 runs (100 atoms): 684 to 1,154 s each on 16 vCPUs (AMD EPYC, Intel Xeon).", "r²SCAN+rVV10 elastic constants in VASP, 6 runs (100 atoms): 849 to 2,577 s each on 16 vCPUs (AMD EPYC).", "HSE06 levels in VASP, 4 runs (100 atoms): 233 to 244 s each on 16 vCPUs (AMD EPYC, Intel Xeon).", "r²SCAN optical spectrum in VASP, 4 runs (100 atoms): 527 to 1,073 s each on 16 vCPUs (AMD EPYC, Intel Xeon)."]}